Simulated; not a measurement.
{"title": "Br₂ breaking the Si–Si back bond of (*Si)(*SiH)₂SiH, on Si(110), with one H on each top Si atom", "sort": "cleavage of a back bond", "process": "chemical etching, by neutral molecules or atoms in a vacuum, with no ions, light or solvent", "equation": "(*Si)(*SiH)₂SiH + Br₂(g) → (*SiH)₂SiHBr + *SiBr", "notation": "A star marks an atom that is bound to the rest of the solid, a dot a dangling bond, and (g) one molecule or atom in the gas.", "surface": "Si(110), with one H on each top Si atom.", "molecules": ["Br₂, bromine"], "series": [{"series": "A molecule breaks one of a surface atom's bonds (the proton's relay: none; the surface: Si(110), with one H on each top Si atom; the site: 1; the bond: to *Si (a back bond); the atom's end groups: H; the atom's bonds to the solid: 3)", "what_changes": "the etchant", "here": "Br₂"}, {"series": "A molecule breaks one of a surface atom's bonds (the etchant: Br₂; the proton's relay: none; the surface: Si(110), with one H on each top Si atom; the site: 1; the atom's end groups: H; the atom's bonds to the solid: 3; the kind of bond: one to the solid)", "what_changes": "the bond", "here": "to *Si (a back bond)"}, {"series": "A molecule breaks one of a surface atom's bonds (the etchant: Br₂; the proton's relay: none; the surface: Si(110), with one H on each top Si atom; the site: 1; the bond: to *Si (a back bond); the atom's bonds to the solid: 3)", "what_changes": "the atom's end groups", "here": "H"}, {"series": "A molecule breaks one of a surface atom's bonds (the etchant: Br₂; the proton's relay: none; the atom's end groups: H; the atom's bonds to the solid: 3; the kind of bond: one to the solid)", "what_changes": "the surface and its site, and where an atom has unlike bonds the one that breaks", "here": "Si(110), with one H on each top Si atom; site 1; (*Si)(*SiH)₂SiH; bond to *Si (a back bond)"}], "method": {"slab": "The slab was cut from the bulk crystal, with 5 atomic layers and an H-capped back. The lowest layer and its H are held. For this record DFT relaxed all but the 24 held atoms of the slab's 84 (Si₆₀H₂₄), in a periodic cell of 11.53 by 10.87 Å at 90° (1.25 nm²) that is 25 Å high. The cell's sides and the held atoms' places were set beforehand, with our DFT code, another plane-wave PAW code.", "dft": "Plane-wave PAW DFT in VASP 6.6.1, with a cutoff of 500 eV, a 2×2 mesh of k-points shifted from Γ by 0.5 and 0.5 of a step, Gaussian smearing of 0.01 eV and a dipole correction. Each gas is one molecule in a box, at the same cutoff. The PAW datasets are VASP's Br_GW, H_GW and Si, whose projectors are applied in real space on slabs. Structures were converged on r²SCAN+rVV10's own forces, to 0.03 eV/Å unless a doubt says otherwise, by our optimiser, in which a learned potential only chooses the next point. Each energy is then a single point from a fresh start, with its total moment held at a whole number. Where a closed shell on a slab had orbitals that polarise easily, or a narrow gap, a start with opposed moments was tried too, and a triplet if that won, if the gap was narrow or, in r²SCAN+rVV10, if one atom had filled and empty levels close together. A molecule with a small gap was tried at other total moments. Other methods began from r²SCAN+rVV10's moments, and on a slab kept an open shell's total. The lowest state is given, and that search can miss a lower one. The values in HSE06-D3(BJ), rev-vdW-DF2 and RPBE are such single points on r²SCAN+rVV10's structures, and not those methods' own minima or saddles. RPBE has no dispersion term, so can put a state that dispersion binds, as it does a large adsorbed molecule, far too high. Short launches in RPBE start each run, seed its spins, and print the charges of r²SCAN+rVV10's orbitals, which they then hold still. Their energies and forces, of which VASP can warn, aren't used. HSE06's exact exchange is on VASP's coarser grid (PRECFOCK = Fast), which by an estimate puts about 1% of such cases off by 0.02 to 0.05 eV, or over 10% of a small value.", "search": "Paths were searched with the potential PET-MAD (PET-MAD-S 1.6, learned from r²SCAN without spin), with D3(BJ) added. From 1 choice of reacting atoms it relaxed 80 poses with the bonds half made, tried to climb from 1 of them to saddles, and drove the bonds from 26 other starts, and found 0 paths. A path, or another reaction altogether, may exist. Beside those counts, a second search from 21 new starts, with another learned potential, offered DFT no further path. Paths that begin after some other reaction were refused. Products with no other broken bond were also sought from every side of the bond. In a further try DFT led the etchant to the bond along 1 open line, which PET-MAD had helped to choose. On a line, one of the etchant's atoms was held near points 0.2 Å apart while the rest relaxed roughly, and was then let go. Saddles were sought freely from the humps of any line that ended as asked. Of 1 start, none gave the step's new bonds with no other change, and 1 took the etchant to another atom or bond.", "zero_point_terms": "They are harmonic, from the vibrations of 12 atoms at and around the reacting bonds, with all the others held. DFT's are from central differences of 0.03 Å, which soften the turning of an X–H, so that a free H₂'s or HF's reads up to about 200i cm⁻¹. "}, "known_errors": ["Where 17 saddles from the same search were set against experiments, mostly for small molecules on silicon and metals, r²SCAN+rVV10's energy from the gas was off by 0.38 eV on average (70% of their mean size), and too low in 16. Against seven measured activation energies of eliminations from silanes, halodisilanes and germanes in the gas, r²SCAN+rVV10 with zero-point terms was off by 0.18 eV on average (8%), and missed our mark on the changes between like reactions (0.28 eV off, or about 100% of their mean size). On those molecules ωB97M-V (7%) and CCSD(T) (5%) met our marks. The highest step of one atom's removal didn't predict the measured activation energies of eight whole etches of Si and SiO₂, and missed our mark. Three of those, all by halogens or their atoms, had a stage for which no path to a stable product was found, and the other five were off by 0.8 eV on average (about 80%). These checks, and any counts of repeated searches, are from calculations in our DFT code, another code. The quickest 26 of 28 steps that were searched afresh in both codes had the same sort of outcome, though in one a search found only a part of the path. Their r²SCAN+rVV10 barriers and other energies differed by a mean 0.018 eV (under 2%), and by at most 0.05 eV but for two reaction energies (0.13 and 0.28 eV), whose searches probably found different products. The other 2 weren't compared.", "In a random 44 steps with a whole barrier, a harder search from another seed moved that by a mean 0.04 eV (3%), and lowered no highest saddle by over 0.05 eV, but in two it found only a barrier 0.3 or 0.5 eV (5 or 48%) higher. Of eight with a partial or stray path, it lowered one by 1.05 eV (75% of those barriers' mean). Of 11 with no barrier, it gave a saddle in one. ", "Energies are electronic ones, extrapolated to no smearing, with no zero-point, thermal or entropy terms and no spin–orbit coupling. They hold for this slab and coverage, and the slab's size wasn't varied for this case."], "doubts": ["In this step both of the molecule's halves form new bonds. A step in which one atom is taken and the rest escapes as a radical wasn't searched, and may be easier."], "reacting_bonds": {"mechanism_searched": "The reacting Si atom gains Br, and the Si atom from which it parts gains Br.", "where_the_product's_search_began": "directly", "bonds_to_form": ["Si49–Br85", "Si46–Br86"], "bonds_to_break": ["Br85–Br86", "Si49–Si46"]}, "outcome": "No path for this step was found, so the barrier is unknown. The search ended thus: “The search with the potential found no path.” The product is the lowest that a separate search with the potential found, relaxed by DFT.", "values": [{"quantity": "barrier", "definition": "No path was found.", "eV": null}, {"quantity": "reaction energy", "definition": "The energy of the surface after the step less that of the reactants apart. It's negative where the step releases energy.", "eV": {"r²SCAN+rVV10": -1.57, "HSE06-D3(BJ)": -1.65, "rev-vdW-DF2": -1.49, "RPBE": -0.65}, "agreement": "The slab's 3 methods with dispersion agree on the sign, and span 0.16 eV, or 10% of r²SCAN+rVV10's value. RPBE, without dispersion, has the same sign as r²SCAN+rVV10.", "zero_point_term_to_add_eV": {"r²SCAN+rVV10": 0.04}}], "states": {"about": "All of these are r²SCAN+rVV10's, unless a key names another method. An atom's number is its place in the cell, and a bonded neighbour is any atom within about 1.3 times the sum of the covalent radii, which at a saddle can be a mere contact. Energies count from the surface before the step, with any arriving gas far away. Stiff vibrations are the harmonic ones above 1300 cm⁻¹, of the atoms around the reacting bonds alone. A slab's gap and edges are those of the whole thin slab at its k-points, surface states and underside included, so they aren't the material's own. Those points omit Γ, so they can overstate even the slab's gap, and serve only to compare states. Where a molecule has no bound empty level, its LUMO is a state of its box. The dipole is the whole cell's, and is positive where its positive end is on top. Bader's charges are left out where their basins were doubtful, and on a slab with covalent bonds between like atoms, where their signs can mislead. Hirshfeld's are on another scale, and are usually several times smaller. ", "in_order": [{"state": "the surface before the step", "is": "a minimum", "lengths_Å": {"Si49–Si46": 2.35}, "stiff_vibrations_per_cm": [2145, 2145, 2150], "bonded_neighbours_Å": {"Si46": "Si49 2.35, Si28 2.35, Si37 2.35, Si39 2.35", "Si49": "H73 1.49, Si56 2.34, Si58 2.34, Si46 2.35"}, "hirshfeld_charges_e": {"Si46": 0.0, "Si49": 0.07}, "gap_eV": {"r²SCAN+rVV10": 2.07, "HSE06-D3(BJ)": 2.51}, "band_edges_from_the_vacuum_eV": {"r²SCAN+rVV10": {"highest_filled": -5.31, "lowest_empty": -3.23}, "HSE06-D3(BJ)": {"highest_filled": -5.54, "lowest_empty": -3.03}}, "dipole_e_Å": 0.0}, {"state": "the arriving gas", "is": "a molecule of Br₂", "lengths_Å": {"Br85–Br86": 2.29}, "bonded_neighbours_Å": {"Br85": "Br86 2.29", "Br86": "Br85 2.29"}, "hirshfeld_charges_e": {"Br85": 0.0, "Br86": 0.0}, "homo_lumo_gap_eV": {"r²SCAN+rVV10": 2.64, "HSE06-D3(BJ)": 3.7}}, {"state": "the surface after the step", "is": "a minimum", "energy_eV": -1.57, "lengths_Å": {"Si49–Br85": 2.27, "Si46–Br86": 2.27, "Br85–Br86": 5.07, "Si49–Si46": 4.79}, "stiff_vibrations_per_cm": [2153, 2154, 2190], "bonded_neighbours_Å": {"Si46": "Br86 2.27, Si39 2.33, Si37 2.33, Si28 2.34", "Si49": "H73 1.48, Br85 2.27, Br86 2.87, Si56 2.41, Si58 2.41", "Br85": "Si49 2.27", "Br86": "Si46 2.27, Si49 2.87"}, "hirshfeld_charges_e": {"Si46": 0.07, "Si49": 0.13, "Br85": -0.1, "Br86": 0.04}, "gap_eV": {"r²SCAN+rVV10": 2.1, "HSE06-D3(BJ)": 2.53}, "band_edges_from_the_vacuum_eV": {"r²SCAN+rVV10": {"highest_filled": -5.71, "lowest_empty": -3.61}, "HSE06-D3(BJ)": {"highest_filled": -5.96, "lowest_empty": -3.43}}, "dipole_e_Å": -0.28, "other_bonds_since_the_reactants": "Si49–Br86 formed"}]}, "structures": {"about": "Positions in Å of the reacting groups and the atoms that hold them, with the vacuum along +z. The minima and saddles are r²SCAN+rVV10's. The slab is periodic in its plane, so two bonded atoms may be printed a cell apart.", "the surface before the step": "Si28 5.77 4.08 11.04; Si37 3.84 1.36 12.96; Si39 7.69 1.36 12.96; Si46 5.77 2.72 12.96; Si49 5.77 4.09 14.87; Si56 3.84 5.43 14.87; Si58 7.69 5.43 14.87; H73 5.77 3.21 16.08", "the surface after the step": "Si28 5.77 4.11 11.05; Si37 3.77 1.28 12.87; Si39 7.76 1.28 12.87; Si46 5.77 2.47 12.74; Si49 5.76 5.59 16.38; Si56 3.71 5.82 15.15; Si58 7.82 5.82 15.15; H73 5.77 4.36 17.21; Br85 5.76 7.10 18.07; Br86 5.77 3.13 14.91"}, "run_times": ["search for the step's paths with the learned potential PET-MAD and D3(BJ), 2 runs (86 atoms): 1,180 to 4,128 s each on 16 vCPUs (AMD EPYC).", "starts for a second search with the learned potential PET-MAD and D3(BJ), 2 runs (86 atoms): 238 to 290 s each on 8 vCPUs (AMD EPYC).", "searches for saddles and their ends with a learned potential, and not DFT, 2 runs (86 atoms): 67 to 319 s each on one shared H100.", "search for the lowest product with the learned potential PET-MAD and D3(BJ) (86 atoms): 302 s on 16 vCPUs (AMD EPYC).", "single points on a second search's paths with the learned potential PET-MAD and D3(BJ) (86 atoms): 31 s on 4 vCPUs (AMD EPYC).", "single points of a molecule or a capped cluster in HSE06-D3(BJ), ωB97M-V, r²SCAN+rVV10, in a triple-zeta basis, in PySCF, 5 runs (2 to 22 atoms): 13 to 309 s each on 8 vCPUs (AMD EPYC, Intel Xeon).", "CCSD(T) of a molecule or a capped cluster in a triple-zeta basis, with MP2 in a quadruple-zeta one, in PySCF, 2 runs (2 to 20 atoms): 15 to 280 s each on 8 vCPUs (AMD EPYC, Intel Xeon).", "CCSD(T) of a molecule or a capped cluster in a triple-zeta basis, with MP2 in a quadruple-zeta one, in PySCF, 3 runs (22 atoms): 1,741 to 2,009 s each on 16 vCPUs (AMD EPYC, Intel Xeon).", "search for open lines to the bond with the learned potential PET-MAD and D3(BJ) (86 atoms): 482 s on 16 vCPUs (AMD EPYC).", "search for an intact product with the learned potential PET-MAD and D3(BJ) (86 atoms): 636 s on 16 vCPUs (AMD EPYC)."]}